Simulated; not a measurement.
{"material": "amorphous Si₀.₉B₀.₁O₁.₉₅ on 4H-SiC", "family": "amorphous insulators on GaN and silicon carbide", "design": {"channel": "4H-SiC", "host": "Si", "guest": "B", "share": 0.1, "nitrogen": 0}, "what": "one cell of amorphous Si₀.₉B₀.₁O₁.₉₅", "formula": "B4O78Si36", "method": "Quenched from the melt with the learned potential PET-MAD, which also gave the vibrations, and relaxed with its cell in r²SCAN (our DFT code). The gap with vibrations is from one snapshot, so its difference from the gap at rest is noisy. A gap is at Γ. It passes over one filled level for every 20 anions, and up to as many empty ones that are spread over fewer than ten atoms. The optical permittivity is from r²SCAN in VASP.", "check_against_measurements": {"summary": "Barriers for holes were compared with 18 photoemission values from three groups, mostly of simple oxides on GaN. A change of insulator within one group's values was 0.63 eV off, against 1.03 eV for predicting no change, but among the metal oxides alone it was hardly better than predicting no change. Barriers for electrons failed the same check (1.6 eV off, no better than no change), and oxynitrides, the interface's own dipole and the other properties are unchecked.", "properties": {"barrier for holes": {"bar": "missed, with an error in a change of 0.63 eV, where 0.5 was allowed and predicting no change gives 1.03", "least_change_taken_as_resolved": "0.65 eV"}}, "failed": {"barrier for electrons": "an error in a change of 1.63 eV, against a bar of 0.50 and 1.60 for predicting no change"}}, "known_limit": "Against 12 measured cases on GaN and SiC, ten of this method's conduction edges were within about 0.8 eV, as often high as low. MgO's was about 3 eV too low, and that of an oxide of Al and Ti 1.5 eV too high. So a change in the barrier for electrons between insulators was no better than predicting none.", "caveats": ["By our own rule, a cell is partly crystallised if its cations' strongest Bragg peak is over half a perfect crystal's. Glassy ones have 0.15 to 0.4 of it, and some lie between.", "The hybrid's gaps of these glasses can miss those of real films by about 2 eV either way. Silica's is 9.9 eV against a measured 8.9 (Afanas'ev and Stesmans, 2000), and MgO's barriers on GaN are 2.3 eV for holes and 0.1 for electrons, against a measured 1.2 and 2.8 (Supardan and colleagues, 2019)."], "quench_ps": 13.8, "partly_crystallised": false, "density_g_cm3": 2.162, "optical_permittivity_zz": 2.096, "gap_ev": {"r2scan": 6.351, "hse06": 7.469, "dielectric_dependent_pbe0": 10.619, "dielectric_dependent_pbe0_with_vibrations": 10.088}, "cations": {"B": {"anions_around": 3.0, "median_bond_angstrom": 1.369}, "Si": {"anions_around": 4.0, "median_bond_angstrom": 1.619}}, "largest_force_left_ev_angstrom": 0.024, "structure_from_learned_potential": {"lattice_angstrom": [[12.123, 0.0, 0.0], [0.0, 12.123, 0.0], [0.0, 0.0, 12.123]], "sites_fractional": [["O", 0.3921, 0.0813, 0.3245], ["Si", 0.1995, 0.6546, 0.7225], ["O", 0.5363, 0.0568, 0.4757], ["O", 0.7351, 0.455, 0.0764], ["Si", 0.1755, 0.36, 0.59], ["O", 0.0491, 0.354, 0.552], ["Si", 0.5832, 0.1579, 0.1505], ["O", 0.0151, 0.4609, 0.3716], ["O", 0.1994, 0.0593, 0.4119], ["B", 0.7876, 0.7047, 0.9579], ["O", 0.2653, 0.3621, 0.2759], ["O", 0.1545, 0.9664, 0.9238], ["O", 0.4422, 0.4478, 0.5488], ["O", 0.9732, 0.4355, 0.8123], ["O", 0.5014, 0.6974, 0.3341], ["O", 0.9734, 0.9623, 0.0512], ["O", 0.9218, 0.7016, 0.5578], ["O", 0.1437, 0.5359, 0.217], ["Si", 0.8716, 0.113, 0.7867], ["Si", 0.685, 0.0373, 0.9496], ["O", 0.3271, 0.0501, 0.0245], ["O", 0.6518, 0.1284, 0.0408], ["O", 0.6441, 0.4096, 0.5811], ["O", 0.4802, 0.7176, 0.8595], ["O", 0.3564, 0.9937, 0.8193], ["Si", 0.268, 0.4903, 0.2405], ["Si", 0.3792, 0.6734, 0.3838], ["O", 0.0859, 0.1602, 0.9931], ["Si", 0.2149, 0.1162, 0.5328], ["B", 0.8468, 0.1839, 0.4266], ["O", 0.4896, 0.2434, 0.572], ["Si", 0.3493, 0.7378, 0.8862], ["O", 0.2835, 0.2599, 0.0061], ["B", 0.5487, 0.7971, 0.3094], ["Si", 0.5361, 0.3577, 0.5229], ["O", 0.7594, 0.6225, 0.2106], ["O", 0.0779, 0.7794, 0.425], ["Si", 0.01, 0.3418, 0.4264], ["O", 0.9948, 0.9044, 0.5701], ["Si", 0.1045, 0.4426, 0.8176], ["O", 0.6434, 0.8038, 0.2505], ["O", 0.9024, 0.0888, 0.4599], ["O", 0.5717, 0.9921, 0.8916], ["Si", 0.7295, 0.4945, 0.9492], ["O", 0.8842, 0.2445, 0.7725], ["Si", 0.7471, 0.4924, 0.5808], ["O", 0.515, 0.0735, 0.6965], ["Si", 0.8633, 0.8828, 0.0631], ["O", 0.4599, 0.1913, 0.1126], ["Si", 0.509, 0.0235, 0.3483], ["Si", 0.5655, 0.6637, 0.9492], ["O", 0.9678, 0.0537, 0.8559], ["O", 0.3018, 0.5744, 0.6863], ["O", 0.6069, 0.5398, 0.9174], ["O", 0.7655, 0.3945, 0.8707], ["Si", 0.4754, 0.0574, 0.8224], ["Si", 0.2877, 0.9638, 0.9316], ["O", 0.1292, 0.5741, 0.8037], ["O", 0.0852, 0.2618, 0.3492], ["O", 0.4981, 0.657, 0.0659], ["O", 0.3297, 0.5599, 0.3346], ["O", 0.7562, 0.0882, 0.8486], ["Si", 0.6826, 0.3021, 0.3214], ["O", 0.2639, 0.7532, 0.7861], ["O", 0.2578, 0.9402, 0.2283], ["O", 0.5864, 0.063, 0.2465], ["O", 0.786, 0.7371, 0.393], ["O", 0.4502, 0.1711, 0.8918], ["O", 0.8831, 0.0616, 0.665], ["O", 0.7556, 0.41, 0.2883], ["Si", 0.3668, 0.6331, 0.0826], ["Si", 0.9709, 0.0367, 0.5676], ["Si", 0.8616, 0.3749, 0.7798], ["O", 0.7568, 0.9506, 0.0203], ["O", 0.818, 0.523, 0.4676], ["O", 0.1315, 0.3807, 0.9325], ["O", 0.8279, 0.4338, 0.6666], ["O", 0.498, 0.8908, 0.3448], ["O", 0.3365, 0.0742, 0.5757], ["Si", 0.2486, 0.8088, 0.2433], ["Si", 0.4666, 0.1117, 0.5777], ["O", 0.8141, 0.5983, 0.9332], ["Si", 0.3416, 0.5318, 0.5667], ["Si", 0.0182, 0.5348, 0.2625], ["O", 0.8444, 0.8306, 0.188], ["O", 0.172, 0.3748, 0.7224], ["O", 0.2188, 0.1521, 0.2204], ["O", 0.3415, 0.5121, 0.1316], ["O", 0.3331, 0.8441, 0.9649], ["O", 0.0942, 0.0906, 0.589], ["O", 0.6373, 0.2654, 0.2031], ["O", 0.8714, 0.7761, 0.9814], ["O", 0.1192, 0.7782, 0.2353], ["O", 0.9259, 0.4914, 0.1774], ["O", 0.1226, 0.7193, 0.6316], ["Si", 0.8131, 0.6565, 0.4965], ["Si", 0.0458, 0.0356, 0.961], ["B", 0.0589, 0.7406, 0.3222], ["Si", 0.3813, 0.1713, 0.0081], ["O", 0.892, 0.286, 0.4387], ["O", 0.2974, 0.776, 0.363], ["O", 0.721, 0.6273, 0.5961], ["O", 0.3109, 0.6341, 0.9616], ["O", 0.7443, 0.192, 0.377], ["O", 0.234, 0.2482, 0.5472], ["O", 0.6778, 0.7374, 0.9625], ["Si", 0.031, 0.7769, 0.5501], ["Si", 0.1512, 0.2766, 0.0123], ["O", 0.3167, 0.7315, 0.1588], ["O", 0.5766, 0.3373, 0.3967], ["Si", 0.7637, 0.7469, 0.2594], ["Si", 0.792, 0.4938, 0.1904], ["Si", 0.2663, 0.0542, 0.2964], ["Si", 0.1699, 0.2725, 0.2471], ["O", 0.1117, 0.3142, 0.1348], ["O", 0.2331, 0.4629, 0.5264], ["O", 0.3786, 0.6483, 0.5131], ["O", 0.9842, 0.6582, 0.3024]]}, "structure_after_r2scan": {"lattice_angstrom": [[11.849, 0.135, 0.238], [0.135, 12.102, 0.376], [0.238, 0.376, 12.351]], "sites_fractional": [["O", 0.4025, 0.0774, 0.3364], ["Si", 0.1915, 0.6404, 0.7223], ["O", 0.5504, 0.0526, 0.4819], ["O", 0.7351, 0.4657, 0.08], ["Si", 0.1795, 0.3529, 0.5895], ["O", 0.0519, 0.3598, 0.55], ["Si", 0.5891, 0.1515, 0.1532], ["O", 0.0192, 0.4578, 0.3601], ["O", 0.2047, 0.056, 0.4209], ["B", 0.7909, 0.7075, 0.9373], ["O", 0.2671, 0.3697, 0.2798], ["O", 0.1463, 0.9877, 0.9131], ["O", 0.4579, 0.4501, 0.5524], ["O", 0.9699, 0.3962, 0.7892], ["O", 0.5007, 0.6963, 0.3294], ["O", 0.9571, 0.9668, 0.0318], ["O", 0.9028, 0.7118, 0.5641], ["O", 0.1516, 0.5457, 0.2066], ["Si", 0.8624, 0.1199, 0.7845], ["Si", 0.6777, 0.0286, 0.9569], ["O", 0.3247, 0.0456, 0.0195], ["O", 0.6591, 0.1235, 0.0431], ["O", 0.6629, 0.3898, 0.5566], ["O", 0.4688, 0.7174, 0.8477], ["O", 0.3534, 0.0119, 0.8149], ["Si", 0.2749, 0.4997, 0.245], ["Si", 0.3763, 0.6745, 0.3855], ["O", 0.0815, 0.158, 0.0229], ["Si", 0.2215, 0.1106, 0.5365], ["B", 0.8489, 0.1862, 0.4352], ["O", 0.4905, 0.24, 0.5663], ["Si", 0.3347, 0.7348, 0.8839], ["O", 0.2835, 0.2587, 0.0128], ["B", 0.5527, 0.7964, 0.3139], ["Si", 0.5429, 0.353, 0.5139], ["O", 0.753, 0.6203, 0.217], ["O", 0.0692, 0.7678, 0.4257], ["Si", 0.0101, 0.3432, 0.4299], ["O", 0.0011, 0.9011, 0.5696], ["Si", 0.0983, 0.4188, 0.8101], ["O", 0.6449, 0.808, 0.2461], ["O", 0.9038, 0.09, 0.474], ["O", 0.5621, 0.9927, 0.9022], ["Si", 0.7318, 0.4977, 0.9516], ["O", 0.8295, 0.2456, 0.7444], ["Si", 0.7413, 0.4925, 0.5753], ["O", 0.5259, 0.0773, 0.7], ["Si", 0.8581, 0.8749, 0.0521], ["O", 0.4614, 0.1755, 0.1134], ["Si", 0.5219, 0.0177, 0.3603], ["Si", 0.5652, 0.6725, 0.9319], ["O", 0.9703, 0.1134, 0.8599], ["O", 0.3036, 0.5665, 0.689], ["O", 0.6074, 0.5447, 0.9169], ["O", 0.7691, 0.3889, 0.8902], ["Si", 0.4767, 0.0661, 0.824], ["Si", 0.2808, 0.9734, 0.9243], ["O", 0.1159, 0.5518, 0.7957], ["O", 0.0869, 0.2594, 0.3575], ["O", 0.5058, 0.6785, 0.0529], ["O", 0.3182, 0.5666, 0.3432], ["O", 0.7574, 0.0693, 0.8548], ["Si", 0.6834, 0.2978, 0.3147], ["O", 0.2442, 0.7354, 0.7905], ["O", 0.2646, 0.9521, 0.2339], ["O", 0.5985, 0.0563, 0.2529], ["O", 0.7903, 0.7373, 0.3841], ["O", 0.4528, 0.1775, 0.8922], ["O", 0.8922, 0.0494, 0.6808], ["O", 0.7614, 0.4045, 0.2839], ["Si", 0.376, 0.6495, 0.088], ["Si", 0.9755, 0.0325, 0.5763], ["Si", 0.8404, 0.3714, 0.7778], ["O", 0.7361, 0.9303, 0.0288], ["O", 0.8389, 0.525, 0.4795], ["O", 0.1184, 0.3676, 0.9312], ["O", 0.7933, 0.4624, 0.6906], ["O", 0.5111, 0.8846, 0.3674], ["O", 0.3447, 0.067, 0.5798], ["Si", 0.252, 0.8202, 0.2458], ["Si", 0.4758, 0.1074, 0.5803], ["O", 0.8199, 0.5987, 0.9242], ["Si", 0.3483, 0.5284, 0.5717], ["Si", 0.0225, 0.5401, 0.254], ["O", 0.8529, 0.8185, 0.176], ["O", 0.1773, 0.355, 0.7207], ["O", 0.2329, 0.1622, 0.2312], ["O", 0.3672, 0.5279, 0.1486], ["O", 0.3152, 0.8462, 0.9476], ["O", 0.099, 0.0849, 0.5973], ["O", 0.6398, 0.2596, 0.2011], ["O", 0.8726, 0.7764, 0.9679], ["O", 0.12, 0.7922, 0.2393], ["O", 0.9312, 0.5024, 0.171], ["O", 0.1155, 0.7059, 0.6292], ["Si", 0.8094, 0.6587, 0.4923], ["Si", 0.037, 0.0549, 0.9596], ["B", 0.0572, 0.7415, 0.3221], ["Si", 0.3831, 0.1667, 0.0103], ["O", 0.8898, 0.2878, 0.4527], ["O", 0.2963, 0.7819, 0.3643], ["O", 0.6945, 0.6236, 0.5679], ["O", 0.3072, 0.6393, 0.9782], ["O", 0.7519, 0.192, 0.3765], ["O", 0.2374, 0.2431, 0.5419], ["O", 0.6804, 0.7443, 0.924], ["Si", 0.0241, 0.7713, 0.5505], ["Si", 0.1476, 0.2743, 0.0247], ["O", 0.3248, 0.7484, 0.1604], ["O", 0.5715, 0.3352, 0.3863], ["Si", 0.7655, 0.7445, 0.2545], ["Si", 0.7943, 0.4972, 0.1884], ["Si", 0.2753, 0.0577, 0.3059], ["Si", 0.174, 0.2792, 0.2543], ["O", 0.1137, 0.3203, 0.1429], ["O", 0.243, 0.4594, 0.5326], ["O", 0.3792, 0.6472, 0.5131], ["O", 0.9863, 0.66, 0.2969]]}, "run_times": ["r²SCAN and HSE06 on the channel's crystal in our DFT code (8 atoms): 8 s on 16 vCPUs (Intel Xeon).", "melt, quench and vibrations of the glass with PET-MAD, 6 runs (118 atoms): 2,269 to 2,342 s each on 4 vCPUs (AMD EPYC).", "r²SCAN relaxation of the glass in our DFT code, 6 runs (118 atoms): 123 to 298 s each on 16 vCPUs (AMD EPYC).", "levels of the glass in our DFT code, once with HSE06 and twice with dielectric-dependent PBE0, 6 runs (118 atoms): 240 to 403 s each on 16 vCPUs (AMD EPYC, Intel Xeon).", "melt and quench of the insulator on the channel with PET-MAD, 10 runs (289 atoms): 617 to 1,754 s each on 16 vCPUs (AMD EPYC, Intel Xeon).", "r²SCAN relaxation of the stack in our DFT code, 10 runs (385 atoms): 186 to 475 s each on 16 vCPUs (Intel Xeon)."]}